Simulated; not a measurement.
{"formula": "Zn4P6ON12", "space_group": "I-43m", "property": "vacancy", "of": {"defect": "P vacancy", "charge": 0}, "method": {"name": "r²SCAN supercell, relaxed in a fixed cell", "program": "dft", "known_error": "In 25 pure metals the vacancy's energy was 0.3 eV from the measured one on average and up to 1.1 eV off, and five vacancies other than O's in compounds with a gap were 0.2 to 1.1 eV too low; no alloy or metallic compound was checked, and of magnetic compounds only two oxides, whose O vacancies were 0.3 and 0.9 eV too high."}, "notes": ["It is in a supercell of 92 atoms that repeats every 11.3 Å.", "In the compound the chemical potential of P is at most its element's, and wherever it is lower, the vacancy costs less by as much.", "Only the neutral defect was calculated, though in a crystal with a gap a charged one may cost less.", "The remaining notes are on the crystal's structure and ground state.", "The gap in r²SCAN is typically 20 to 30% too narrow, by our tests."], "values": {"formation_energy_with_its_atom_put_in_its_element_eV": 8.41, "the_same_with_no_atom_moved_eV": 13.21, "element_as": "black P (space group Cmce; measured enthalpies usually start from red P or else from white P, which lies higher)", "change_of_net_moment_muB": 1.0}, "structure": {"cell": {"a": 8.023}, "sites": [["Zn", "8c", 0.1483, 0.1483, 0.1483], ["P", "12d", 0.25, 0.5, 0], ["O", "2a", 0, 0, 0], ["N", "24g", 0.1374, 0.1374, 0.4015]], "relaxed_in": "r²SCAN", "starting_structure": "a calculated one from the Materials Project"}, "ground_state": {"method": "r²SCAN", "program": "dft", "energy_above_hull_meV_per_atom": 0, "magnetic_order": "none"}, "notes_on_the_results": {"notes": ["Relaxing moves the nearest atoms: 4 N by 0.11 to 1.22 Å inwards. That counts only the distance from the site, and the whole move is up to 2.04 Å. The distances that shorten by 0.4 Å or more, to under 3.6 Å, are 3 N–N from 2.66 to 1.39 Å, 1 P–Zn from 3.17 to 2.76 Å, 1 N–P from 4.18 to 2.56 Å, 2 N–P from 3.37 to 2.71 Å, 2 N–Zn from 4.29 to 2.98 Å, 2 N–N from 4.81 to 3.08 Å and 2 more, which may include new bonds.", "The crystal's gap in r²SCAN is 3.52 eV, and the vacancy leaves 2.0 electrons in it, about 0.4 eV above the valence band, and 1.0 electrons in it, about 1.1 eV above the valence band, and 1.0 empty states in it, about 2.4 eV above the valence band.", "A learned potential (PET-OMat) gave DFT its first guess. It also pushed the atoms around this vacancy to look for other minima, and the lowest that it reached in that way led DFT to the form that counts. Such a search can miss a still lower one. Five further starting structures for DFT had a new bond or two between the vacancy's anions, or one anion moved into the empty site. Those gave no clearly lower form. Also relaxed: the same site from a starting structure with bonded anions, 1.85 eV higher (its largest move is N's 0.78 Å, its shortest new contact is N–N at 1.37 Å and its highest filled level lies about 0.9 eV above the valence band); the same site from the undistorted crystal, 2.05 eV higher (its largest move is N's 0.73 Å, its shortest new contact is N–N at 1.45 Å and its highest filled level lies about 1.2 eV above the valence band); the same site from a starting structure with bonded anions, 3.76 eV higher (its largest move is N's 0.97 Å, its shortest new contact is N–N at 1.46 Å and its highest filled level lies about 1.4 eV above the valence band)."]}, "run_times": {"this_property": ["The learned potential PET-OMat, relaxations of a supercell with a vacancy (91 atoms, 1 defect position): 1.9 min on 16 vCPUs (AMD EPYC).", "r²SCAN relaxation in a fixed cell, 15 runs (2×2×2 k-mesh): from 25 s (91 atoms, 9 steps) to 1.7 min (91 atoms, 20 steps) on 16 vCPUs (AMD EPYC), summing to 11 min.", "r²SCAN single point, 16 runs (91 atoms, spin-polarised): from 16 s (2×2×2 k-mesh) to 73 s (16 k-points) on 16 vCPUs (AMD EPYC), summing to 9.4 min.", "r²SCAN single point (23 atoms, 4×4×4 k-mesh): 12 s on 4 vCPUs (AMD EPYC).", "r²SCAN single point (23 atoms, 32 k-points): 6 s on 4 vCPUs (Intel Xeon 6975P-C).", "Together these used 6.1 vCPU-hours.", "Its runs, timed or not, include those on the perfect crystal, but not any shared ones behind its element's energy."]}}